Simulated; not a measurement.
{"series": "Core levels after adsorption of SiMe3(NHSiMe3) on hydroxylated HfO₂", "what_changes": "its form and face", "about": "These values are gathered from the members' own records, and the series may have further members that aren't given here. A pair of members is compared in the methods that have both. The methods disagree on it if two put it in opposite orders, each by more than any stated margin, and it's otherwise too close to tell if one is within that margin. Signs are counted likewise. A percentage is null where the mean size is within the margin. Agreement between methods doesn't show that they're right.", "quantities": [{"quantity": "Si 2p3/2 binding energy from the clean face's vacuum level, in eV", "methods_and_checks": ["Plane-wave PAW DFT in VASP 6.6.1, as the difference of total energies with and without a core hole, corrected on a surface for the hole's periodic images. Each functional takes the same structure, which r²SCAN+rVV10 in our DFT code relaxed, mostly from a learned potential's proposal. Each element's binding energies are tied to one measured line, so the functionals' agreement on their size shows little, and it's their changes between members that test them. The runs have a frozen core, and on our test molecules r²SCAN's 2p shifts of Al, Si, P and S were on average 6 to 7% larger than all-electron PySCF's, by up to 0.6 eV, and some metals' were off by as large a share or more. A small shift whose initial- and final-state parts nearly cancel can be off by a larger one. A member with unlike atoms of an element gives the sort that its note names. Unless the quantity names an element, that atom can be of another element from one member to the next, as the one that binds comes first. Outside metals each face has its own zero, its vacuum level, so a change of binding energy between faces includes that of their potentials, and spectra wouldn't show it as it stands. Members can differ in their site and coverage, and their own records have the known errors."], "members": [{"member": "hydroxylated monoclinic HfO₂(-111), with 2.3 terminal OH and 2.3 bridging OH per nm²", "note": "2p3/2 of Si in SiMe3(NHSiMe3), bonded to N and 3 C; its sort is unchecked against measurements", "r²SCAN": 105.85, "HSE06": 105.88, "PBEsol": 105.79}, {"member": "amorphous HfO₂ with 6.7 OH per nm²", "note": "2p3/2 of Si in SiMe3(NHSiMe3) (which has no bond to the surface), bonded to N and 3 C; its sort is unchecked against measurements", "r²SCAN": 105.47, "HSE06": 105.51, "PBEsol": 105.4}], "agreement": {"margin": 0.1, "all methods": {"on_each_member's_sign": {"agree": 2, "disagree": 0}, "on_each_pair's_order": {"agree": 1, "disagree": 0}}, "HSE06 against r²SCAN": {"on_each_member's_sign": {"agree": 2, "disagree": 0}, "on_each_pair's_order": {"agree": 1, "disagree": 0}, "mean_difference": 0.035, "mean_absolute_difference_as_percent_of_the_mean_size": 0.0, "mean_absolute_difference_in_changes_between_members_as_percent_of_their_mean_size": 2.6}, "PBEsol against r²SCAN": {"on_each_member's_sign": {"agree": 2, "disagree": 0}, "on_each_pair's_order": {"agree": 1, "disagree": 0}, "mean_difference": -0.065, "mean_absolute_difference_as_percent_of_the_mean_size": 0.1, "mean_absolute_difference_in_changes_between_members_as_percent_of_their_mean_size": 2.6}}}, {"quantity": "shift from free SiMe3(NHSiMe3)'s Si bonded to N and 3 C, in eV", "methods_and_checks": ["Plane-wave PAW DFT in VASP 6.6.1, as the difference of total energies with and without a core hole, corrected on a surface for the hole's periodic images. Each functional takes the same structure, which r²SCAN+rVV10 in our DFT code relaxed, mostly from a learned potential's proposal. Each element's binding energies are tied to one measured line, so the functionals' agreement on their size shows little, and it's their changes between members that test them. The runs have a frozen core, and on our test molecules r²SCAN's 2p shifts of Al, Si, P and S were on average 6 to 7% larger than all-electron PySCF's, by up to 0.6 eV, and some metals' were off by as large a share or more. A small shift whose initial- and final-state parts nearly cancel can be off by a larger one. A member with unlike atoms of an element gives the sort that its note names. Unless the quantity names an element, that atom can be of another element from one member to the next, as the one that binds comes first. Outside metals each face has its own zero, its vacuum level, so a change of binding energy between faces includes that of their potentials, and spectra wouldn't show it as it stands. Members can differ in their site and coverage, and their own records have the known errors."], "members": [{"member": "hydroxylated monoclinic HfO₂(-111), with 2.3 terminal OH and 2.3 bridging OH per nm²", "note": "2p3/2 of Si in SiMe3(NHSiMe3), bonded to N and 3 C; counted from free SiMe3(NHSiMe3)'s Si bonded to N and 3 C; its sort is unchecked against measurements", "r²SCAN": -0.05, "HSE06": -0.03, "PBEsol": -0.09}, {"member": "amorphous HfO₂ with 6.7 OH per nm²", "note": "2p3/2 of Si in SiMe3(NHSiMe3) (which has no bond to the surface), bonded to N and 3 C; counted from free SiMe3(NHSiMe3)'s Si bonded to N and 3 C; its sort is unchecked against measurements", "r²SCAN": -0.42, "HSE06": -0.41, "PBEsol": -0.49}], "agreement": {"margin": 0.1, "all methods": {"on_each_member's_sign": {"agree": 1, "disagree": 0, "too_close_to_tell": 1}, "on_each_pair's_order": {"agree": 1, "disagree": 0}}, "HSE06 against r²SCAN": {"on_each_member's_sign": {"agree": 1, "disagree": 0, "too_close_to_tell": 1}, "on_each_pair's_order": {"agree": 1, "disagree": 0}, "mean_difference": 0.015, "mean_absolute_difference_as_percent_of_the_mean_size": 6.4, "mean_absolute_difference_in_changes_between_members_as_percent_of_their_mean_size": 2.7}, "PBEsol against r²SCAN": {"on_each_member's_sign": {"agree": 1, "disagree": 0, "too_close_to_tell": 1}, "on_each_pair's_order": {"agree": 1, "disagree": 0}, "mean_difference": -0.055, "mean_absolute_difference_as_percent_of_the_mean_size": 23.4, "mean_absolute_difference_in_changes_between_members_as_percent_of_their_mean_size": 8.1}}}, {"quantity": "N 1s binding energy from the clean face's vacuum level, in eV", "methods_and_checks": ["Plane-wave PAW DFT in VASP 6.6.1, as the difference of total energies with and without a core hole, corrected on a surface for the hole's periodic images. Each functional takes the same structure, which r²SCAN+rVV10 in our DFT code relaxed, mostly from a learned potential's proposal. Each element's binding energies are tied to one measured line, so the functionals' agreement on their size shows little, and it's their changes between members that test them. The runs have a frozen core, and on our test molecules r²SCAN's 2p shifts of Al, Si, P and S were on average 6 to 7% larger than all-electron PySCF's, by up to 0.6 eV, and some metals' were off by as large a share or more. A small shift whose initial- and final-state parts nearly cancel can be off by a larger one. A member with unlike atoms of an element gives the sort that its note names. Unless the quantity names an element, that atom can be of another element from one member to the next, as the one that binds comes first. Outside metals each face has its own zero, its vacuum level, so a change of binding energy between faces includes that of their potentials, and spectra wouldn't show it as it stands. Members can differ in their site and coverage, and their own records have the known errors."], "members": [{"member": "hydroxylated monoclinic HfO₂(-111), with 2.3 terminal OH and 2.3 bridging OH per nm²", "note": "1s of N in SiMe3(NHSiMe3), bonded to H and 2 Si, and to Hf of the surface; its sort is unchecked against measurements", "r²SCAN": 403.21, "HSE06": 403.26, "PBEsol": 403.25}, {"member": "amorphous HfO₂ with 6.7 OH per nm²", "note": "1s of N in SiMe3(NHSiMe3) (which has no bond to the surface), bonded to H and 2 Si; its sort is unchecked against measurements", "r²SCAN": 402.59, "HSE06": 402.65, "PBEsol": 402.62}], "agreement": {"margin": 0.1, "all methods": {"on_each_member's_sign": {"agree": 2, "disagree": 0}, "on_each_pair's_order": {"agree": 1, "disagree": 0}}, "HSE06 against r²SCAN": {"on_each_member's_sign": {"agree": 2, "disagree": 0}, "on_each_pair's_order": {"agree": 1, "disagree": 0}, "mean_difference": 0.055, "mean_absolute_difference_as_percent_of_the_mean_size": 0.0, "mean_absolute_difference_in_changes_between_members_as_percent_of_their_mean_size": 1.6}, "PBEsol against r²SCAN": {"on_each_member's_sign": {"agree": 2, "disagree": 0}, "on_each_pair's_order": {"agree": 1, "disagree": 0}, "mean_difference": 0.035, "mean_absolute_difference_as_percent_of_the_mean_size": 0.0, "mean_absolute_difference_in_changes_between_members_as_percent_of_their_mean_size": 1.6}}}, {"quantity": "shift from free SiMe3(NHSiMe3)'s N bonded to H and 2 Si, in eV", "methods_and_checks": ["Plane-wave PAW DFT in VASP 6.6.1, as the difference of total energies with and without a core hole, corrected on a surface for the hole's periodic images. Each functional takes the same structure, which r²SCAN+rVV10 in our DFT code relaxed, mostly from a learned potential's proposal. Each element's binding energies are tied to one measured line, so the functionals' agreement on their size shows little, and it's their changes between members that test them. The runs have a frozen core, and on our test molecules r²SCAN's 2p shifts of Al, Si, P and S were on average 6 to 7% larger than all-electron PySCF's, by up to 0.6 eV, and some metals' were off by as large a share or more. A small shift whose initial- and final-state parts nearly cancel can be off by a larger one. A member with unlike atoms of an element gives the sort that its note names. Unless the quantity names an element, that atom can be of another element from one member to the next, as the one that binds comes first. Outside metals each face has its own zero, its vacuum level, so a change of binding energy between faces includes that of their potentials, and spectra wouldn't show it as it stands. Members can differ in their site and coverage, and their own records have the known errors."], "members": [{"member": "hydroxylated monoclinic HfO₂(-111), with 2.3 terminal OH and 2.3 bridging OH per nm²", "note": "1s of N in SiMe3(NHSiMe3), bonded to H and 2 Si, and to Hf of the surface; counted from free SiMe3(NHSiMe3)'s N bonded to H and 2 Si; its sort is unchecked against measurements", "r²SCAN": 0.1, "HSE06": 0.15, "PBEsol": 0.06}, {"member": "amorphous HfO₂ with 6.7 OH per nm²", "note": "1s of N in SiMe3(NHSiMe3) (which has no bond to the surface), bonded to H and 2 Si; counted from free SiMe3(NHSiMe3)'s N bonded to H and 2 Si; its sort is unchecked against measurements", "r²SCAN": -0.52, "HSE06": -0.47, "PBEsol": -0.57}], "agreement": {"margin": 0.1, "all methods": {"on_each_member's_sign": {"agree": 1, "disagree": 0, "too_close_to_tell": 1}, "on_each_pair's_order": {"agree": 1, "disagree": 0}}, "HSE06 against r²SCAN": {"on_each_member's_sign": {"agree": 1, "disagree": 0, "too_close_to_tell": 1}, "on_each_pair's_order": {"agree": 1, "disagree": 0}, "mean_difference": 0.05, "mean_absolute_difference_as_percent_of_the_mean_size": 16.1, "mean_absolute_difference_in_changes_between_members_as_percent_of_their_mean_size": 0.0}, "PBEsol against r²SCAN": {"on_each_member's_sign": {"agree": 1, "disagree": 0, "too_close_to_tell": 1}, "on_each_pair's_order": {"agree": 1, "disagree": 0}, "mean_difference": -0.045, "mean_absolute_difference_as_percent_of_the_mean_size": 14.5, "mean_absolute_difference_in_changes_between_members_as_percent_of_their_mean_size": 1.6}}}, {"quantity": "C 1s binding energy from the clean face's vacuum level, in eV", "methods_and_checks": ["Plane-wave PAW DFT in VASP 6.6.1, as the difference of total energies with and without a core hole, corrected on a surface for the hole's periodic images. Each functional takes the same structure, which r²SCAN+rVV10 in our DFT code relaxed, mostly from a learned potential's proposal. Each element's binding energies are tied to one measured line, so the functionals' agreement on their size shows little, and it's their changes between members that test them. The runs have a frozen core, and on our test molecules r²SCAN's 2p shifts of Al, Si, P and S were on average 6 to 7% larger than all-electron PySCF's, by up to 0.6 eV, and some metals' were off by as large a share or more. A small shift whose initial- and final-state parts nearly cancel can be off by a larger one. A member with unlike atoms of an element gives the sort that its note names. Unless the quantity names an element, that atom can be of another element from one member to the next, as the one that binds comes first. Outside metals each face has its own zero, its vacuum level, so a change of binding energy between faces includes that of their potentials, and spectra wouldn't show it as it stands. Members can differ in their site and coverage, and their own records have the known errors."], "members": [{"member": "hydroxylated monoclinic HfO₂(-111), with 2.3 terminal OH and 2.3 bridging OH per nm²", "note": "1s of C in SiMe3(NHSiMe3), bonded to 3 H and Si; its sort is unchecked against measurements", "r²SCAN": 289.29, "HSE06": 289.33, "PBEsol": 289.31}, {"member": "amorphous HfO₂ with 6.7 OH per nm²", "note": "1s of C in SiMe3(NHSiMe3) (which has no bond to the surface), bonded to 3 H and Si; its sort is unchecked against measurements", "r²SCAN": 288.76, "HSE06": 288.8, "PBEsol": 288.73}], "agreement": {"margin": 0.1, "all methods": {"on_each_member's_sign": {"agree": 2, "disagree": 0}, "on_each_pair's_order": {"agree": 1, "disagree": 0}}, "HSE06 against r²SCAN": {"on_each_member's_sign": {"agree": 2, "disagree": 0}, "on_each_pair's_order": {"agree": 1, "disagree": 0}, "mean_difference": 0.04, "mean_absolute_difference_as_percent_of_the_mean_size": 0.0, "mean_absolute_difference_in_changes_between_members_as_percent_of_their_mean_size": 0.0}, "PBEsol against r²SCAN": {"on_each_member's_sign": {"agree": 2, "disagree": 0}, "on_each_pair's_order": {"agree": 1, "disagree": 0}, "mean_difference": -0.005, "mean_absolute_difference_as_percent_of_the_mean_size": 0.0, "mean_absolute_difference_in_changes_between_members_as_percent_of_their_mean_size": 9.4}}}, {"quantity": "shift from free SiMe3(NHSiMe3)'s C bonded to 3 H and Si, in eV", "methods_and_checks": ["Plane-wave PAW DFT in VASP 6.6.1, as the difference of total energies with and without a core hole, corrected on a surface for the hole's periodic images. Each functional takes the same structure, which r²SCAN+rVV10 in our DFT code relaxed, mostly from a learned potential's proposal. Each element's binding energies are tied to one measured line, so the functionals' agreement on their size shows little, and it's their changes between members that test them. The runs have a frozen core, and on our test molecules r²SCAN's 2p shifts of Al, Si, P and S were on average 6 to 7% larger than all-electron PySCF's, by up to 0.6 eV, and some metals' were off by as large a share or more. A small shift whose initial- and final-state parts nearly cancel can be off by a larger one. A member with unlike atoms of an element gives the sort that its note names. Unless the quantity names an element, that atom can be of another element from one member to the next, as the one that binds comes first. Outside metals each face has its own zero, its vacuum level, so a change of binding energy between faces includes that of their potentials, and spectra wouldn't show it as it stands. Members can differ in their site and coverage, and their own records have the known errors."], "members": [{"member": "hydroxylated monoclinic HfO₂(-111), with 2.3 terminal OH and 2.3 bridging OH per nm²", "note": "1s of C in SiMe3(NHSiMe3), bonded to 3 H and Si; counted from free SiMe3(NHSiMe3)'s C bonded to 3 H and Si; its sort is unchecked against measurements", "r²SCAN": -0.3, "HSE06": -0.28, "PBEsol": -0.33}, {"member": "amorphous HfO₂ with 6.7 OH per nm²", "note": "1s of C in SiMe3(NHSiMe3) (which has no bond to the surface), bonded to 3 H and Si; counted from free SiMe3(NHSiMe3)'s C bonded to 3 H and Si; its sort is unchecked against measurements", "r²SCAN": -0.82, "HSE06": -0.8, "PBEsol": -0.91}], "agreement": {"margin": 0.1, "all methods": {"on_each_member's_sign": {"agree": 2, "disagree": 0}, "on_each_pair's_order": {"agree": 1, "disagree": 0}}, "HSE06 against r²SCAN": {"on_each_member's_sign": {"agree": 2, "disagree": 0}, "on_each_pair's_order": {"agree": 1, "disagree": 0}, "mean_difference": 0.02, "mean_absolute_difference_as_percent_of_the_mean_size": 3.6, "mean_absolute_difference_in_changes_between_members_as_percent_of_their_mean_size": 0.0}, "PBEsol against r²SCAN": {"on_each_member's_sign": {"agree": 2, "disagree": 0}, "on_each_pair's_order": {"agree": 1, "disagree": 0}, "mean_difference": -0.06, "mean_absolute_difference_as_percent_of_the_mean_size": 10.7, "mean_absolute_difference_in_changes_between_members_as_percent_of_their_mean_size": 11.5}}}]}